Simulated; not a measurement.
{"formula": "Pd3Se2", "space_group": "C2/c", "property": "electric field gradients and quadrupole couplings", "method": {"name": "r²SCAN", "program": "dft", "known_error": "In our tests on 74 crystals, 83 quadrupole couplings of various elements lay typically 10% from the measured ones, and within 25% four times in five, though small ones can be far off."}, "notes": ["The gradients are for atoms at rest. Vzz is the tensor's principal value of largest size. A site's number counts its element's sites in the structure's order.", "The remaining notes are on the crystal's structure and ground state.", "The crystal's structure is within 0.1 Å of space group Ibam."], "caution": "Some of these results are doubtful; see the notes after them.", "structure": {"cell": {"a": 11.823, "b": 6.296, "c": 5.239, "beta": 116.13}, "sites": [["Pd", "4e", 0, 0.0042, 0.25], ["Pd", "8f", 0.1155, 0.3752, 0.111], ["Se", "8f", 0.1485, 0.2394, 0.6514]], "relaxed_in": "r²SCAN", "starting_structure": "a calculated one from the Alexandria database"}, "values": {"sites": {"Pd1": {"Vzz_1e21_V_per_m2": null}, "Pd2": {"Vzz_1e21_V_per_m2": null}, "Se": {"Vzz_1e21_V_per_m2": -5.19, "asymmetry": 0.76, "Vzz_axis": "at 47° to its shortest bond (to Pd)"}}}, "ground_state": {"method": "r²SCAN", "program": "dft", "energy_above_hull_meV_per_atom": 83, "magnetic_order": "none"}, "notes_on_the_results": {"notes": ["In 10²¹ V/m², Vzz comes out as +5.26 (asymmetry 0.67) at Pd1 and −2.48 (asymmetry 0.31) at Pd2. That isn't given as a value, since it's what is left of large parts that cancel, on which our codes have disagreed.", "By Löwdin's projections, Se's p orbital along the axis of Vzz holds 1.48 electrons, and the two across it 1.41 each on average. These counts move charge from anions to cations, so they compare only between sites with like neighbours, and to about 0.03 electron. In our tests an imbalance of under 0.2 electron followed the gradient poorly.", "The remaining notes are on the crystal's structure and ground state.", "Another structure of this formula, one built by analogy with a form of Ni₃Se₂, in space group R32, lies 67 meV per atom below the crystal."]}, "run_times": {"this_property": ["r²SCAN single point with electric field gradients, 2 runs (10 atoms): 19 s (1,080 k-points) and 31 s (2,400 k-points) on 16 vCPUs (AMD EPYC).", "r²SCAN single point (10 atoms, 576 k-points): 22 s on 16 vCPUs (AMD EPYC).", "Together these used 19 vCPU-minutes."]}}